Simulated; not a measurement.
{"formula": "C14H16FN5O3", "space_group": "P-1", "property": "refractive index and optical absorption", "method": {"name": "r²SCAN+rVV10 by independent particles, moved to HSE06's gap, without excitons, local fields, phonons or spin–orbit coupling", "program": "dft", "known_error": "In our tests on three crystals of molecules or rare-gas atoms the refractive index was 6 to 9% too high, partly because their relaxed cells are denser than the measured ones."}, "notes": ["Local fields, which are strong in a molecule or a molecular ion, would lower the index most along its bonds, and can halve the birefringence, though they hardly changed a carbonate's.", "The onsets rest on HSE06's gap, which is too narrow in such crystals, and leave out excitons, which lower a real edge and so take back much of that error, or reverse it. In our two tests, that gap lay 0.3 and 0.4 eV above the measured edge of absorption.", "Coordinates of k are in the reciprocal axes of the conventional cell.", "The remaining notes are on the crystal's structure and ground state.", "In a crystal of molecules, the gap in r²SCAN+rVV10 was typically 35 to 45% narrower than by G₀W₀ in our tests."], "values": {"refractive_index_at_long_wavelengths": 1.83, "electronic_permittivity": 3.35, "refractive_index_at_589_nm": 1.92, "refractive_index_at_589_nm_by_polarisation": {"at 35° from a": 1.55, "at 7° from c": 1.95, "at 36° from b": 2.2}, "birefringence_at_long_wavelengths": 0.514, "birefringence_at_589_nm": 0.646, "abbe_number": 11, "onset_of_direct_absorption_at_1_per_μm_eV": 3.3, "onset_above_band_gap_eV": 0.05, "onset_of_direct_absorption_at_10_per_μm_eV": 3.5, "direct_absorption_at_589_nm_per_μm": 0, "efficiency_of_an_ideal_solar_cell_0.5_μm_thick_by_direct_absorption_percent": 2.2}, "structure": {"cell": {"a": 7.853, "b": 10.095, "c": 10.482, "alpha": 60.92, "beta": 69.55, "gamma": 72.77}, "sites": [["C", "2i", 0.0651, 0.1758, 0.1889], ["C", "2i", 0.0785, 0.2459, 0.2723], ["C", "2i", 0.1383, 0.2454, 0.032], ["C", "2i", 0.1656, 0.3749, 0.204], ["C", "2i", 0.1913, 0.7578, 0.5361], ["C", "2i", 0.1818, 0.3513, 0.4471], ["C", "2i", 0.2162, 0.3755, 0.9621], ["C", "2i", 0.2305, 0.444, 0.0454], ["C", "2i", 0.2505, 0.5752, 0.2142], ["C", "2i", 0.3052, 0.5871, 0.966], ["C", "2i", 0.3022, 0.6545, 0.0607], ["C", "2i", 0.3264, 0.2157, 0.4934], ["C", "2i", 0.3235, 0.357, 0.5091], ["C", "2i", 0.3681, 0.8001, 0.0048], ["H", "2i", 0.0447, 0.3403, 0.5201], ["H", "2i", 0.083, 0.0104, 0.8656], ["H", "2i", 0.0459, 0.9954, 0.6212], ["H", "2i", 0.1265, 0.9166, 0.1635], ["H", "2i", 0.2024, 0.6429, 0.545], ["H", "2i", 0.2474, 0.8353, 0.4202], ["H", "2i", 0.2667, 0.4284, 0.8408], ["H", "2i", 0.2646, 0.7504, 0.6112], ["H", "2i", 0.263, 0.621, 0.2843], ["H", "2i", 0.2805, 0.1152, 0.5922], ["H", "2i", 0.2747, 0.3554, 0.6202], ["H", "2i", 0.4235, 0.8216, 0.794], ["H", "2i", 0.4204, 0.1012, 0.7428], ["H", "2i", 0.4356, 0.1967, 0.4039], ["H", "2i", 0.4328, 0.424, 0.4324], ["H", "2i", 0.4626, -0.0132, 0.1302], ["O", "2i", -0.0001, 0.1798, 0.4243], ["O", "2i", 0.3669, 0.6447, 0.8258], ["O", "2i", 0.3778, 0.8474, 0.0917], ["N", "2i", 0.0084, 0.0566, 0.7878], ["N", "2i", 0.0261, 0.9477, 0.7346], ["N", "2i", 0.1897, 0.4396, 0.2871], ["N", "2i", 0.4161, 0.8785, 0.8546], ["N", "2i", 0.5095, 1.0045, 0.7862], ["F", "2i", 0.1251, 0.1856, 0.9452]], "relaxed_in": "r²SCAN+rVV10", "starting_structure": "a measured one from the Crystallography Open Database"}, "ground_state": {"method": "r²SCAN+rVV10", "program": "dft", "energy_above_hull_meV_per_atom": 309, "magnetic_order": "none"}, "notes_on_the_results": {"notes": ["Every transition is moved up by 0.74 eV, which makes the least direct gap 3.27 eV, as in HSE06. The band gap in HSE06 is 3.25 eV, and without phonons nothing is absorbed between the two.", "The transition across r²SCAN+rVV10's least direct gap, at the zone-boundary point k = (0, 0.5, 0), is forbidden or nearly so: its Kane energy 2|p|²/m is under 0.01 eV. The first transition at that point whose mean Kane energy is 1 eV or more lies 0.51 eV higher.", "Some polarisation reaches 1 per μm at 3.28 eV, and at 3.89 eV all of them do, a spread of 0.61 eV. The first polarisation lies at 19° from b and the last at 34° from a, 86° apart.", "Up to 10 eV, the mean ε₂, smoothed by 0.1 eV, has peaks of 5.7 at 4.0 eV, 1.3 at 6.6 eV and 1.4 at 7.7 eV.", "The remaining notes are on the crystal's structure and ground state.", "Its volume ends 7% smaller than in the measured structure from which it began. The calculation leaves out thermal and zero-point expansion."]}, "run_times": {"this_property": ["HSE06 single point with band energies (78 atoms, 12 k-points, bands at 6 k-points): 80 s on 32 vCPUs (Intel Xeon).", "r²SCAN+rVV10 single point with independent-particle optics (78 atoms, 36 k-points, 295 bands, k·p interpolation between the k-points): 51 s on 16 vCPUs (AMD EPYC).", "r²SCAN+rVV10 single point with independent-particle optics (78 atoms, 36 k-points, 1 k-point for the optics, 105 empty bands): 38 s on 16 vCPUs (AMD EPYC).", "Together these used 66 vCPU-minutes."]}}